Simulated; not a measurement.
{"material": "amorphous SiO₂/largely crystalline HfO₂ with an oxide layer of 75% Dy and 25% Nb", "family": "dipole layers between amorphous silica and largely crystalline hafnia", "design": {"dopant": "Dy", "codopant": "Nb", "share": 25}, "added_cations_1e14_per_cm2": {"Dy": 5.44, "Nb": 1.81}, "method": "Learned potentials made this structure. NEP89 quenched the two films, and PET-MAD relaxed them, and then, with every mass set to 25 u, melted the middle of the stack at 5000 K, held it at 3200 K for 4.5 ps, cooled it to 1400 K in 9 ps and then to 100 K, and relaxed it. r²SCAN in our DFT code at 500 eV (PAW, Γ point, dipole correction) then relaxed it for up to 12 steps, towards 0.12 eV/Å. Atoms tagged 0 stayed where the potentials put them, and those tagged 2 moved as one body. The undoped stacks' and crystalline oxides' values were calculated beforehand in our DFT code, with the same PAW files. A threshold shift is the vacuum step of a blank, which is the same stack with a layer of HfO₂, less this stack's. The learned potential is poor for open 4f shells, so it melted Y in place of Dy, and only the DFT relaxation tells the two apart. There Dy is trivalent, with its 4f electrons held in the core, so their levels are left out of the gap.", "check_against_measurements": "This method missed its check: for six elements, differences between mean shifts were 0.32 V off, where 0.25 was allowed and predicting no change gives 0.44. That supports a large change's direction, and not its size. The other quantities are unchecked. Measured with Dy alone, in other stacks: about −0.25 V from a 1 nm cap, of which an unknown share reached the interface (Van Elshocht et al., Journal of Vacuum Science and Technology B 27, 209, 2009). No measured shift was compared for Nb.", "limits": "There is no silicon channel, gate metal or fixed charge, and the layer was put at the interface by hand. The potentials have no explicit long-range electrostatics. PET-MAD's energies favour large dipoles more than r²SCAN's do, so it probably exaggerates differences between layers. The slab's free faces can set its gap. The melt's height is fixed by an assumed volume for each oxide, which the added thickness mostly repeats.", "note": "This is one small glass. Its step scatters from glass to glass by 0.6 to 1.2 V, depending on the layer, so only the mean of many is a prediction. A state's shares are as our DFT code divides it among the atoms, and another division would give other shares.", "caution": "Some of these results are doubtful; see the notes after them.", "zero_of_the_shifts": "The blank only adds HfO₂ to HfO₂, which should shift nothing, yet its vacuum step lies 0.26 ± 0.05 V from that of the stack with no layer, for an unknown cause. So the zero of these shifts is unsure by about that much, and those from the blank were mostly more negative than the measured ones.", "threshold_shift_of_all_cells_V": {"mean": -0.32, "standard_error": 0.066, "cells": 128, "mean_from_the_stack_with_no_layer": -0.056}, "r2SCAN": {"vacuum_step_hafnia_less_silica_eV": -1.716, "slab_gap_eV": 3.793, "highest_filled_state_shares": {"O": 0.96, "Si": 0.01, "Hf": 0.01, "Dy": 0.02, "Nb": 0.01}, "lowest_empty_state_shares": {"O": 0.32, "Si": 0.02, "Hf": 0.04, "Dy": 0.01, "Nb": 0.61}, "threshold_shift_V": 0.346, "largest_force_left_eV_per_angstrom": 0.259, "dopants": {"Dy": {"effective_coordination_number": 5.1, "oxygen_bond_angstrom": 2.269, "share_of_its_oxygens_on_Si": 0.17, "share_of_its_oxygens_on_Hf": 0.9}, "Nb": {"effective_coordination_number": 4.56, "oxygen_bond_angstrom": 1.921, "share_of_its_oxygens_on_Si": 0.2, "share_of_its_oxygens_on_Hf": 0.7}}, "Si_O_Si_bridges": 42, "oxygens_on_one_Si": 12, "O_O_bonds": 0}, "structure_from_the_learned_potentials": {"cell_angstrom": [10.5, 10.5, 29.0], "elements": "O O Si O O O O Si Si O O Si O O O Si O O Si Si Si O O Si O O O Si O O Si Si O O O O O Si Si O O O Si Si O O Si O O Si O O O O O O O O O Si O Si Si O O O O Si Si O O Si Hf O O O Hf Hf O O O Hf O Hf O Hf Hf O O Hf Hf O O O O Hf O O O O Hf Hf O Hf Hf O O O O O O O O O Hf Hf Hf Hf O O O O O Hf O O Hf O O O O Hf O O O Hf Hf O O O Hf O O O Dy Dy O O O Dy Nb O O O Dy O O Dy O Dy O O O Nb O O", "tags": "1000101110101100011011011111001100111011010100010001010111100101000010001122121211112122222221222112121221121122111212221221111111121222112212211111111111111111111111", "positions_angstrom": [[0.799, 5.691, 15.093], [0.514, 7.755, 7.993], [7.578, 5.099, 6.031], [5.448, 2.96, 7.386], [0.017, 0.06, 10.975], [6.96, 9.418, 5.814], [3.039, 8.831, 20.174], [8.179, 2.449, 11.386], [2.561, 0.611, 9.351], [1.35, 4.02, 5.447], [5.454, 0.238, 19.366], [0.034, 3.964, 6.431], [1.263, 1.603, 9.34], [2.87, 0.251, 10.88], [3.249, 5.728, 5.677], [6.077, 6.374, 8.285], [7.47, 6.648, 5.458], [9.963, 6.1, 9.845], [10.292, 1.266, 9.938], [3.808, 7.034, 6.441], [5.358, 2.996, 10.878], [1.706, 3.455, 17.492], [5.039, 7.69, 5.613], [4.743, 10.247, 14.289], [10.403, 6.283, 12.569], [7.793, 0.93, 10.784], [5.455, 1.469, 10.365], [6.442, 6.293, 11.466], [6.71, 7.757, 7.718], [0.316, 5.029, 7.623], [6.531, 0.428, 9.809], [0.188, 9.094, 11.607], [4.504, 6.445, 7.815], [2.979, 3.756, 7.518], [5.905, 0.722, 14.76], [5.949, 9.49, 10.269], [8.009, 5.989, 11.627], [4.164, 3.02, 8.342], [9.446, 6.652, 11.294], [9.314, 8.27, 11.248], [4.05, 3.232, 5.194], [2.045, 6.26, 9.388], [5.555, 2.891, 5.779], [8.428, 3.611, 14.432], [9.461, 0.794, 8.625], [3.743, 1.508, 8.751], [9.966, 0.881, 7.096], [4.827, 8.886, 15.118], [0.534, 10.145, 6.783], [2.902, 4.169, 5.927], [2.411, 9.718, 8.523], [6.128, 6.288, 9.885], [6.595, 4.036, 5.267], [5.442, 5.349, 12.33], [0.008, 2.388, 6.819], [4.735, 9.909, 12.649], [3.354, 0.677, 14.331], [3.911, 7.896, 10.863], [1.38, 8.173, 10.978], [0.559, 6.25, 8.634], [9.084, 4.483, 5.866], [5.11, 8.815, 11.473], [1.488, 8.949, 7.437], [4.578, 3.814, 9.703], [8.576, 0.774, 6.286], [6.12, 1.372, 5.604], [6.996, 5.216, 7.567], [7.029, 0.372, 6.54], [2.511, 7.03, 10.768], [2.605, 8.134, 6.551], [6.599, 0.377, 8.165], [6.583, 7.89, 6.094], [5.226, 5.055, 17.191], [0.139, 4.769, 19.445], [6.487, 5.3, 23.797], [1.568, 0.052, 21.991], [1.756, 3.474, 19.475], [2.679, 8.799, 22.273], [5.01, 6.17, 15.102], [9.344, 3.551, 21.793], [9.408, 7.864, 15.53], [10.454, 6.789, 19.934], [5.677, 3.443, 18.318], [8.924, 3.473, 19.563], [4.044, 1.802, 23.762], [0.531, 7.543, 14.387], [0.092, 0.049, 23.379], [4.098, 0.053, 21.797], [9.293, 1.802, 23.753], [2.682, 1.802, 22.282], [7.929, 5.3, 22.27], [9.292, 5.305, 23.749], [6.488, 8.795, 23.798], [9.982, 3.45, 14.949], [1.236, 1.8, 23.806], [5.343, 0.046, 23.382], [4.095, 3.549, 21.798], [0.151, 2.222, 19.838], [3.498, 6.079, 17.28], [6.814, 3.548, 21.991], [3.374, 7.051, 19.257], [5.342, 7.047, 23.376], [9.208, 10.254, 18.591], [5.342, 3.548, 23.383], [7.93, 1.799, 22.275], [3.018, 1.888, 20.016], [2.707, 5.215, 20.125], [1.565, 3.55, 21.992], [1.437, 10.44, 18.417], [7.226, 0.949, 17.456], [9.342, 7.049, 21.786], [6.815, 0.048, 21.988], [8.869, 3.649, 17.693], [7.591, 8.657, 20.138], [7.227, 6.941, 19.0], [0.09, 3.55, 23.381], [3.084, 1.415, 12.441], [2.679, 5.302, 22.276], [1.234, 5.302, 23.8], [9.346, 0.054, 21.791], [3.782, 8.629, 17.774], [4.093, 7.047, 21.792], [6.487, 1.796, 23.802], [3.486, 7.665, 15.972], [6.997, 6.011, 17.09], [7.69, 1.918, 20.168], [5.986, 1.95, 16.333], [4.005, 1.097, 17.136], [1.598, 8.426, 15.9], [7.33, 2.945, 15.364], [4.433, 2.85, 12.189], [0.09, 7.049, 23.373], [0.201, 8.725, 20.222], [1.561, 7.05, 21.981], [4.045, 8.798, 23.748], [7.929, 8.799, 22.268], [3.456, 10.366, 18.731], [5.312, 6.314, 19.072], [6.813, 7.049, 21.98], [1.236, 8.797, 23.798], [0.085, 0.154, 19.93], [9.294, 8.8, 23.743], [4.043, 5.302, 23.753], [8.02, 5.32, 20.115], [0.08, 8.695, 17.47], [5.4, 2.391, 20.08], [6.894, 8.638, 17.671], [1.396, 7.111, 18.548], [0.446, 9.159, 13.179], [2.825, 2.424, 15.877], [7.194, 10.105, 18.724], [1.502, 2.373, 12.77], [2.917, 4.236, 14.17], [4.641, 3.494, 15.981], [0.758, 4.334, 13.324], [2.831, 7.142, 14.04], [6.932, 3.428, 10.98], [7.343, 6.974, 15.22], [9.262, 7.062, 18.379], [10.442, 4.765, 16.862], [8.482, 2.849, 12.933], [2.68, 5.83, 11.883], [8.127, 5.214, 14.392], [3.877, 5.627, 13.505], [6.156, 7.761, 12.177], [9.626, 2.603, 10.623]]}, "structure_after_r2SCAN": {"cell_angstrom": [10.5, 10.5, 29.0], "elements": "O O Si O O O O Si Si O O Si O O O Si O O Si Si Si O O Si O O O Si O O Si Si O O O O O Si Si O O O Si Si O O Si O O Si O O O O O O O O O Si O Si Si O O O O Si Si O O Si Hf O O O Hf Hf O O O Hf O Hf O Hf Hf O O Hf Hf O O O O Hf O O O O Hf Hf O Hf Hf O O O O O O O O O Hf Hf Hf Hf O O O O O Hf O O Hf O O O O Hf O O O Hf Hf O O O Hf O O O Dy Dy O O O Dy Nb O O O Dy O O Dy O Dy O O O Nb O O", "tags": "1000101110101100011011011111001100111011010100010001010111100101000010001122121211112122222221222112121221121122111212221221111111121222112212211111111111111111111111", "positions_angstrom": [[0.77, 5.209, 15.013], [0.514, 7.755, 7.993], [7.578, 5.099, 6.031], [5.448, 2.96, 7.386], [0.026, -0.235, 10.922], [6.96, 9.418, 5.814], [3.065, 7.99, 19.922], [8.131, 2.182, 11.424], [2.581, 0.592, 9.37], [1.35, 4.02, 5.447], [5.538, -0.514, 19.162], [0.034, 3.964, 6.431], [1.25, 1.532, 9.438], [2.866, 0.168, 10.891], [3.249, 5.728, 5.677], [6.077, 6.374, 8.285], [7.47, 6.648, 5.458], [9.988, 6.008, 9.815], [10.296, 1.07, 10.0], [3.808, 7.034, 6.441], [5.391, 2.93, 10.938], [1.63, 2.774, 17.287], [5.039, 7.69, 5.613], [4.968, 9.656, 14.181], [10.549, 5.846, 12.489], [7.811, 0.708, 10.743], [5.431, 1.32, 10.481], [6.538, 5.974, 11.389], [6.71, 7.757, 7.718], [0.316, 5.029, 7.623], [6.503, 0.315, 9.803], [0.262, 8.844, 11.653], [4.504, 6.445, 7.815], [2.979, 3.756, 7.518], [6.102, 0.197, 14.584], [6.055, 9.304, 10.187], [8.097, 5.698, 11.575], [4.164, 3.02, 8.342], [9.535, 6.373, 11.324], [9.379, 7.986, 11.428], [4.05, 3.232, 5.194], [2.086, 6.194, 9.238], [5.555, 2.891, 5.779], [8.166, 3.347, 14.434], [9.461, 0.794, 8.625], [3.743, 1.508, 8.751], [9.966, 0.881, 7.096], [5.159, 8.24, 14.917], [0.534, 10.145, 6.783], [2.902, 4.169, 5.927], [2.411, 9.718, 8.523], [6.201, 6.197, 9.844], [6.595, 4.036, 5.267], [5.56, 4.866, 12.035], [0.008, 2.388, 6.819], [4.846, 9.568, 12.517], [3.544, -0.028, 14.348], [3.973, 7.785, 10.616], [1.444, 7.958, 10.96], [0.559, 6.25, 8.634], [9.084, 4.483, 5.866], [5.226, 8.515, 11.314], [1.488, 8.949, 7.437], [4.599, 3.717, 9.742], [8.576, 0.774, 6.286], [6.12, 1.372, 5.604], [6.996, 5.216, 7.567], [7.029, 0.372, 6.54], [2.611, 6.883, 10.616], [2.605, 8.134, 6.551], [6.599, 0.377, 8.165], [6.583, 7.89, 6.094], [5.324, 4.332, 16.741], [0.181, 3.967, 19.317], [6.518, 4.463, 23.526], [1.6, -0.785, 21.72], [1.789, 2.687, 19.236], [2.71, 7.962, 22.002], [5.06, 5.564, 14.842], [9.376, 2.713, 21.521], [9.53, 7.425, 15.41], [10.573, 5.983, 19.73], [5.696, 2.719, 17.982], [8.968, 2.664, 19.324], [4.076, 0.965, 23.49], [0.669, 7.086, 14.263], [0.124, -0.788, 23.107], [4.13, -0.784, 21.526], [9.325, 0.965, 23.481], [2.713, 0.965, 22.01], [7.96, 4.462, 21.998], [9.323, 4.468, 23.477], [6.52, 7.958, 23.526], [9.724, 3.079, 14.899], [1.267, 0.963, 23.534], [5.375, -0.791, 23.111], [4.127, 2.712, 21.526], [0.201, 1.426, 19.598], [3.623, 5.41, 16.973], [6.846, 2.71, 21.719], [3.479, 6.235, 18.966], [5.374, 6.21, 23.104], [9.253, 9.547, 18.352], [5.374, 2.711, 23.112], [7.962, 0.962, 22.004], [3.074, 1.092, 19.772], [2.78, 4.402, 19.86], [1.597, 2.713, 21.72], [1.516, 9.691, 18.236], [7.195, 0.243, 17.202], [9.374, 6.212, 21.515], [6.846, -0.789, 21.716], [8.919, 2.953, 17.488], [7.618, 7.86, 19.85], [7.299, 6.131, 18.738], [0.122, 2.713, 23.109], [3.35, 1.013, 12.558], [2.71, 4.464, 22.004], [1.266, 4.465, 23.528], [9.378, -0.784, 21.519], [3.967, 7.92, 17.584], [4.124, 6.21, 21.52], [6.519, 0.959, 23.53], [3.656, 7.058, 15.757], [7.061, 5.377, 16.822], [7.711, 1.101, 19.889], [5.88, 1.346, 16.215], [4.055, 0.4, 17.024], [1.758, 7.832, 15.818], [6.977, 2.854, 15.422], [4.428, 2.68, 12.253], [0.122, 6.212, 23.101], [0.235, 7.932, 19.874], [1.593, 6.213, 21.709], [4.077, 7.961, 23.476], [7.96, 7.962, 21.996], [3.537, 9.613, 18.591], [5.399, 5.505, 18.792], [6.844, 6.212, 21.709], [1.268, 7.96, 23.526], [0.126, -0.605, 19.702], [9.326, 7.963, 23.472], [4.075, 4.465, 23.482], [8.007, 4.483, 19.861], [0.19, 7.941, 17.34], [5.446, 1.673, 19.779], [7.071, 7.908, 17.34], [1.482, 6.238, 18.295], [0.595, 8.845, 13.213], [2.641, 1.607, 15.708], [7.267, 9.381, 18.446], [1.796, 1.761, 13.395], [2.79, 3.994, 13.939], [4.392, 2.76, 15.728], [0.63, 3.787, 13.39], [2.906, 6.725, 13.853], [7.019, 3.202, 10.819], [7.372, 6.74, 15.184], [9.382, 6.154, 18.134], [10.437, 4.256, 16.803], [8.127, 2.44, 13.02], [2.906, 5.615, 11.597], [8.022, 4.942, 14.232], [3.897, 5.168, 13.216], [6.138, 7.404, 12.113], [9.7, 2.329, 10.908]]}, "notes_on_the_results": {"known_limit": "Where our DFT code holds a lanthanide's 4f shell in the core, it uses pslibrary's PAW files with an added f projector. That projector was set by agreement with VASP, so a repeat in VASP isn't wholly independent. "}, "run_times": ["melt and quench of 2 cells with the learned potential PET-MAD, 64 runs (166 atoms): 2,020 to 5,031 s each on 4 vCPUs (AMD EPYC, Intel Xeon).", "r²SCAN relaxation in our DFT code, 128 runs (166 atoms): 117 to 952 s each on 16 vCPUs (AMD EPYC, Intel Xeon).", "HSE06 single point in our DFT code, 4 runs (166 atoms): 514 to 1,185 s each on 16 vCPUs (AMD EPYC, Intel Xeon)."]}